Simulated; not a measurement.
{"formula": "BaS2", "space_group": "C2/c", "property": "point defect", "of": {"defect": "O on S's site"}, "method": {"name": "HSE06 supercell at one k-point, with the atoms held where r²SCAN+rVV10 left them after a search in PBEsol, and corrected for its size", "program": "VASP 6.6.1, with our DFT code for the band gap and the permittivities, and pydefect 0.10.1 for the correction", "known_error": "This sort of defect wasn't checked systematically, but donors' levels deeper than 0.1 eV were 0.3 eV from measured ones on average, and anion vacancies' 0.5 eV; it binds localised holes less deeply than our study in r²SCAN, by up to 2 eV in the widest gaps."}, "notes": ["Charges from +2 to −4 were calculated, in a supercell of 48 atoms whose images lie 9.5 Å apart. There, at one mean-value k-point, away from Γ, VASP relaxed 25 defect structures with PBEsol, and then, with r²SCAN+rVV10, the best at each charge that the defect held. A relaxation stops, often at its first step in the second functional, once it is predicted to gain under 4 meV more in the first or 8 meV in the second, and that gain is counted. One that runs out of steps may have up to 50 meV left. The size correction (after Kumagai and Oba) uses a static permittivity of 8.1 to 10.0 by axis.", "VASP then ran HSE06 on six of the defect's structures and on the perfect cell, with the atoms held. Those are the states that were stable in r²SCAN or might become so, and the hybrid hasn't tested any other charge. The valence-band top is the perfect cell's highest level, moved by r²SCAN's step from its k-point to the true top, and the gap of 2.7 eV is HSE06's by our DFT code.", "An electron that might trap itself beside it wasn't sought.", "The remaining notes are on the crystal's structure and ground state.", "The gap in r²SCAN+rVV10 is typically 20 to 30% too narrow, by our tests."], "caution": "Some of these results are doubtful; see the notes after them.", "values": {"stable_charges": null, "transition_levels": null}, "structure": {"cell": {"a": 9.302, "b": 4.739, "c": 9.03, "beta": 118.32}, "sites": [["Ba", "4e", 0, 0.1437, 0.25], ["S", "8f", 0.1612, 0.353, 0.0221]], "relaxed_in": "r²SCAN+rVV10", "starting_structure": "a measured one from the Crystallography Open Database"}, "ground_state": {"method": "r²SCAN+rVV10", "program": "our DFT code", "energy_above_hull_meV_per_atom": 6, "magnetic_order": "none"}, "notes_on_the_results": {"notes": ["Its levels in HSE06 aren't settled, since the study in r²SCAN, with self-interaction taken out, traps a hole on it, and the hybrid binds it less than that study does, and by under 0.6 eV if at all, on a structure from that study.", "Counting from the valence-band top, the study from r²SCAN+rVV10's energies, in the same gap, has (+1/0) at 0.61 eV; (0/−2) at 1.89 eV; (−2/−4) at 2.16 eV. That study's energy at a charge of +1 isn't plain r²SCAN's, whose self-interaction tends to spread a carrier. The trapped hole's energy is taken from its orbital, as calculated in the same structure without that carrier. Not all of that study's levels are settled.", "These further numbers aren't settled. By HSE06's own states, at +1, 0, −1, −2, −3 and −4, (+1/0) lies 0.24 eV above the valence-band top, (0/−2) lies 0.60 eV below the conduction-band bottom and (−2/−4) lies 0.51 eV below the conduction-band bottom.", "The remaining notes are on the crystal's structure and ground state.", "Learned potentials relaxed some other structures of this formula and put them higher, and DFT didn't calculate them, so one may still be lower."]}, "run_times": {"this_property": ["Our DFT code, r²SCAN single point, 2 runs (6 atoms): 5 s (64 k-points) and 9 s (240 k-points) on 4 vCPUs (AMD EPYC).", "Our DFT code, r²SCAN single point with band energies, 3 runs (6 atoms): from 6 s (64 k-points, bands at 20 k-points) to 10 s (64 k-points, bands at 103 k-points) on 4 vCPUs (AMD EPYC), summing to 23 s.", "Our DFT code, HSE06 single point with band energies (6 atoms, 64 k-points, bands at 2 k-points): 34 s on 16 vCPUs (AMD EPYC).", "Our DFT code, r²SCAN DFPT Γ-point phonons, permittivity and Born charges with their ground state (6 atoms, 98 k-points, further k-points of its own for the field's response): 12 s on 16 vCPUs (AMD EPYC).", "pydefect, finite-size charge corrections, 47 runs: 1 to 5 s each on 4 vCPUs (AMD EPYC), summing to 2.0 min.", "Its runs, timed or not, include those on the perfect crystal, and the semilocal search for the defect's structures."]}}